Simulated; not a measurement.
{"formula": "NiSe", "space_group": "R3m", "property": "Bader charges", "method": {"name": "r²SCAN, with Bader's analysis of the density", "program": "our DFT code", "known_error": "In our tests on over 100 crystals, our DFT code's and VASP's mean charges of an element differed by 0.01 e in the median, and by about 0.3 e at most, in perchlorates, where our DFT code's match a calculation with all the electrons."}, "notes": ["A Bader charge is not an oxidation state: in a salt it's usually smaller, and in an alloy it also counts how the atoms share the space.", "Our own script averages the atoms' charges, and gives any maximum of the density on a bond between two like atoms of a non-metal or metalloid to those atoms.", "Electrons between the atoms, as in an electride, count as an atom's unless the density has a maximum there.", "The remaining notes are on the crystal's structure and ground state.", "A real form can lie above another if it is made at high pressure or temperature. DFT can also misrank two forms, as r²SCAN puts rutile above anatase, and hcp Co above bcc.", "Without a U, r²SCAN can turn an insulating sulfide or selenide with moments into a metal, as r²SCAN did GaV₄S₈ in our tests, though most such metals had no gap in HSE06 either."], "caution": "The crystal's structure or ground state is in some doubt; see the notes after the results.", "values": {"mean_charges_e": {"Ni": 0.44, "Se": -0.44}, "mean_basin_volumes_Å3": {"Ni": 11.2, "Se": 20.9}}, "structure": {"cell": {"a": 9.99, "c": 3.344}, "sites": [["Ni", "9b", 0.0849, 0.9151, 0], ["Se", "9b", 0.2204, 0.7796, 0.1456]], "relaxed_in": "r²SCAN", "starting_structure": "a calculated one from the Materials Project"}, "ground_state": {"method": "r²SCAN", "program": "our DFT code", "energy_above_hull_meV_per_atom": 12, "magnetic_order": "antiferromagnetic"}, "notes_on_the_results": {"notes": ["The remaining notes are on the crystal's structure and ground state.", "The crystal lies 12 meV per atom above another structure of this formula, a measured one (COD 1538817) in space group P6_3/mmc.", "DFT often gives a metal weak moments that the real one lacks, so this one's may not be real."]}, "run_times": {"this_property": ["Our DFT code, r²SCAN single point with Bader charges (12 atoms, 8×8×8 k-mesh, spin-polarised): 46 s on 16 vCPUs (AMD EPYC)."]}}